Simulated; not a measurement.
{"material": "amorphous C₉₀Si₁₀ at 2.062 g/cm³", "nominal_atomic_percent": {"C": 90.0, "Si": 10.0}, "how_its_cells_were_made": "Learned potentials (NEPs) cooled 6 melts of about 100 atoms (starting temperature 4100 to 4700 K) at 38 to 650 K/ps, at the stated density. Of several coolings of each, the amorphous one of lowest energy was annealed by the learned potential PET-MAD. The amorphous ones were 4 from NEP89. VASP, in r²SCAN+rVV10 without spin, then relaxed each glass's atoms at 0 K. Springs hindered gas molecules from forming while it was hot. The density is an input. So fast a quench leaves far more dangling bonds than a real film has, and the composition may really crystallise or unmix.", "cells": 4, "density": {"method": "It's an input.", "g_per_cm3": 2.06}, "pressure": {"method": "The static pressure at that density, in r²SCAN+rVV10 by our DFT code.", "known_error": "It was within 1.5 GPa of VASP's in 19 films. It depends on the quench, and isn't a prediction of a deposited film's stress.", "gpa": -1.2}, "thermal_conductivity": {"method": "Calculated by the harmonic theory of Allen and Feldman, in r²SCAN+rVV10 without spin, by our plane-wave PAW DFT code. That relaxed each cell's atoms again at its volume, to 0.003 eV/Å, and found its force constants by perturbation theory, at 500 eV and the k-point (¼, ¼, ¼). They were interpolated to 4×4×4 wavevectors. The long-ranged forces of the Born charges are left out in every cell, where the filled and empty levels at that k-point, which may be a defect's, lie within 0.5 eV, and the levels there are smeared by 0.05 eV. A mode's diffusivity sums its couplings to the others by the heat flux, and we gave that sum's delta function a Gaussian's standard deviation of 2.4 to 2.5 meV, which is four spacings of the lower half of the modes. The modes have Bose–Einstein statistics, and the structure is frozen at every temperature. Anharmonicity, the long free paths of sound waves, any electrons' heat and a film's interfaces are left out.", "known_error": "It failed its check, and can read far too low. For 17 films of silicon nitride, silicon and carbon at room temperature, it gave a median 0.7 of the measured value, and 0.4 to 1.0 for eight in ten. It told them apart no better than one constant does. Hydrogenated silicon came out at a third of the measured value, and a bulk diamond-like carbon at under a tenth. Three carbon films read 0.8 to 1.5 at room temperature, and 0.4 to 0.9 at 100 K.", "numerical_tests": "In tests on ten networks' cells, more k-points moved the value at 300 K by 1% or less, and the Born charges' forces by up to 3%. Twice the atoms raised silicon's by 11%. VASP's force constants, with our own sum, agreed within about 1% in one cell.", "cautions": ["Some of these results are doubtful; see the notes after them."], "at_300_k_w_per_m_k": 1.41, "its_standard_error_over_the_cells": 0.07, "by_cell_at_300_k_w_per_m_k": {"1": 1.57, "2": 1.47, "3": 1.34, "4": 1.27}, "thermal_diffusivity_at_300_k_mm2_per_s": 0.887, "by_temperature_w_per_m_k": {"100 K": 0.434, "150 K": 0.733, "200 K": 1.0, "250 K": 1.23, "300 K": 1.41, "400 K": 1.68, "500 K": 1.86, "600 K": 1.98}, "notes_on_the_results": {"cautions": ["In cells 1, 2 and 4, halving or doubling the Gaussian changes the value at 100 K by 10 to 16%."]}}, "minimum_thermal_conductivity": {"method": "Cahill and Pohl's formula, for comparison, with the speeds of sound from Voigt's averages of VASP's r²SCAN+rVV10 elastic constants. For those a learned potential proposed how the ions follow a strain.", "known_error": "For 17 films, the value at 300 K was a median 0.75 of the measured one, and 0.55 to 1.5 for eight in ten. It told them apart no better than one constant does.", "longitudinal_and_transverse_speeds_km_per_s": [10.7, 6.21], "at_300_k_w_per_m_k": 1.6, "at_high_temperature_w_per_m_k": 2.6}, "thermodynamics": {"method": "Our harmonic sums over the same r²SCAN+rVV10 modes of our DFT code, at constant volume.", "known_error": "They weren't checked against measurements. They leave out anharmonicity, expansion, the glass transition and the configurational entropy.", "heat_capacity_j_per_g_k": {"100 K": 0.166, "150 K": 0.32, "200 K": 0.48, "250 K": 0.632, "300 K": 0.772, "400 K": 1.01, "500 K": 1.19, "600 K": 1.33}, "vibrational_entropy_at_300_k_j_per_k_and_mole_of_atoms": 7.4, "zero_point_energy_mev_per_atom": 149.0}, "vibrations": {"method": "Our sums over the same harmonic r²SCAN+rVV10 modes and Allen–Feldman diffusivities of our DFT code, with the cells pooled. A participation ratio is 1 where all atoms share a mode's energy equally.", "known_error": "They weren't checked against measurements. In four cells of various glasses, VASP's wavenumbers agreed within about 5 cm⁻¹ (root mean square). So small a cell describes the lowest band poorly, and overstates a localised mode's participation ratio.", "columns": ["per cent of the modes", "their mean diffusivity in mm²/s", "per cent of the conductivity at 300 K", "their mean participation ratio at Γ"], "by_wavenumber_per_cm": {"0 to 200": [5.9, 1.495, 22.8, 0.34], "200 to 400": [15.0, 1.033, 34.7, 0.39], "400 to 600": [16.9, 0.797, 23.0, 0.47], "600 to 800": [18.2, 0.635, 13.2, 0.47], "800 to 1000": [10.6, 0.572, 4.3, 0.37], "1000 to 1200": [9.4, 0.383, 1.4, 0.3], "1200 to 1400": [13.0, 0.175, 0.5, 0.25], "1400 to 1600": [9.5, 0.074, 0.1, 0.15], "1600 to 1800": [1.2, 0.01, 0.0, 0.05], "1800 to 2000": [0.1, 0.0, 0.0, 0.02], "2000 to 2200": [0.2, 0.0, 0.0, 0.02]}}, "notes_on_the_results": {"remarks": ["2 of the 6 melts ended with crystallites or stacked layers, and are left out."]}, "run_times": ["r²SCAN+rVV10 relaxation, perturbation theory and Allen–Feldman sums in our DFT code, 4 runs (100 atoms): 396 to 477 s each on 16 vCPUs (AMD EPYC)."]}